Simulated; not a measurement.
{"material": "amorphous SiO₂/largely crystalline HfO₂ with an oxide layer of 75% Li and 25% Sr", "family": "dipole layers between amorphous silica and largely crystalline hafnia", "design": {"dopant": "Sr", "codopant": "Li", "share": 75}, "added_cations_1e14_per_cm2": {"Li": 5.44, "Sr": 1.81}, "method": "Learned potentials made this structure. NEP89 quenched the two films, and PET-MAD relaxed them, and then, with every mass set to 25 u, melted the middle of the stack at 5000 K, held it at 3200 K for 4.5 ps, cooled it to 1400 K in 9 ps and then to 100 K, and relaxed it. r²SCAN at 500 eV (PAW, Γ point, dipole correction) then relaxed it for up to 12 steps, towards 0.12 eV/Å. Atoms tagged 0 stayed where the potentials put them, and those tagged 2 moved as one body. The undoped stacks' and crystalline oxides' values were calculated beforehand in the DFT code, with the same PAW files. A threshold shift is the vacuum step of a blank, which is the same stack with a layer of HfO₂, less this stack's.", "check_against_measurements": "This method missed its check: for six elements, differences between mean shifts were 0.32 V off, where 0.25 was allowed and predicting no change gives 0.44. That supports a large change's direction, and not its size. The other quantities are unchecked. No measured shift was compared for Li. Measured with Sr alone, in other stacks: the most negative of five caps of unknown dose (Kirsch et al., Applied Physics Letters, 2008), whose shifts were 0.25 to 0.6 V in size (Sivasubramani et al., VLSI Symposium 2007).", "limits": "There is no silicon channel, gate metal or fixed charge, and the layer was put at the interface by hand. The potentials have no explicit long-range electrostatics. PET-MAD's energies favour large dipoles more than r²SCAN's do, so it probably exaggerates differences between layers. The slab's free faces can set its gap. The melt's height is fixed by an assumed volume for each oxide, which the added thickness mostly repeats.", "note": "This is one small glass. Its step scatters from glass to glass by 0.6 to 1.2 V, depending on the layer, so only the mean of many is a prediction. A state's shares are as the DFT code divides it among the atoms, and another division would give other shares.", "zero_of_the_shifts": "The blank only adds HfO₂ to HfO₂, which should shift nothing, yet its vacuum step lies 0.26 ± 0.05 V from that of the stack with no layer, for an unknown cause. So the zero of these shifts is unsure by about that much, and those from the blank were mostly more negative than the measured ones.", "threshold_shift_of_all_cells_V": {"mean": -1.035, "standard_error": 0.076, "cells": 128, "mean_from_the_stack_with_no_layer": -0.77}, "r2SCAN": {"vacuum_step_hafnia_less_silica_eV": -1.033, "slab_gap_eV": 3.618, "highest_filled_state_shares": {"O": 0.94, "Si": 0.05, "Hf": 0.0, "Li": 0.02, "Sr": 0.0}, "lowest_empty_state_shares": {"O": 0.42, "Si": 0.0, "Hf": 0.57, "Li": 0.0, "Sr": 0.01}, "threshold_shift_V": -0.593, "largest_force_left_eV_per_angstrom": 0.112, "dopants": {"Li": {"effective_coordination_number": 2.78, "oxygen_bond_angstrom": 1.96, "share_of_its_oxygens_on_Si": 0.71, "share_of_its_oxygens_on_Hf": 0.47}, "Sr": {"effective_coordination_number": 5.44, "oxygen_bond_angstrom": 2.509, "share_of_its_oxygens_on_Si": 0.42, "share_of_its_oxygens_on_Hf": 0.92}}, "Si_O_Si_bridges": 39, "oxygens_on_one_Si": 18, "O_O_bonds": 0}, "structure_from_the_learned_potentials": {"cell_angstrom": [10.5, 10.5, 28.0], "elements": "O Si O O O O O O O O O O O Si Si Si O O Si Si O O O O Si Si O Si Si O Si O Si O O O O Si O Si Si O O O Si O O O O O Si O O O O O O O Si O Si O Si O O Si Si Si Si O O O O Hf O O O Hf O O O Hf O O Hf O O Hf Hf O O Hf O O O O Hf O O O O Hf Hf O Hf O Hf Hf O Hf O O O Hf O O Hf O O Hf O O O Hf Hf O Hf O O O O Hf Hf O O Hf O O O O O Hf O O O Li Li O O Li Li Sr O Li O Sr Li", "tags": "1001100011101111001100100000111001101100011111010110100111100001110011001211212221112211222111111221212222212112122211212211211122122112211122211111111111111", "positions_angstrom": [[4.042, 9.606, 13.479], [8.002, 7.991, 6.08], [7.133, 3.147, 7.451], [7.926, 6.53, 9.532], [1.014, 5.659, 13.011], [8.863, 3.274, 5.543], [6.727, 7.056, 5.693], [1.797, 2.548, 8.53], [10.069, 10.194, 12.036], [4.87, 4.953, 12.523], [2.213, 6.634, 10.792], [3.029, 1.208, 6.616], [10.323, 7.478, 11.584], [2.999, 9.358, 12.247], [9.134, 3.128, 15.569], [6.271, 4.89, 13.381], [7.755, 9.486, 5.418], [6.931, 1.698, 5.194], [4.733, 4.262, 11.075], [1.163, 8.596, 16.292], [6.109, 5.636, 7.826], [7.339, 0.576, 7.554], [9.237, 2.405, 17.044], [2.779, 5.827, 8.432], [5.842, 5.8, 6.239], [6.678, 1.872, 8.321], [9.803, 2.257, 7.999], [6.895, 0.259, 5.996], [4.76, 9.242, 9.65], [6.388, 6.217, 14.336], [1.285, 6.942, 12.069], [10.271, 7.116, 8.211], [10.006, 3.238, 6.68], [2.136, 0.156, 11.828], [5.112, 2.669, 11.104], [5.298, 10.439, 5.998], [5.727, 5.199, 10.194], [6.106, 1.396, 10.969], [10.113, 4.796, 7.126], [2.876, 5.554, 6.832], [8.895, 7.682, 8.869], [7.194, 1.932, 9.837], [0.035, 3.814, 15.178], [5.62, 10.496, 10.268], [9.385, 8.825, 11.52], [0.277, 1.618, 10.418], [8.03, 8.326, 7.664], [3.241, 4.268, 10.504], [1.516, 6.285, 6.247], [7.041, 8.005, 16.223], [0.678, 0.915, 11.857], [4.183, 9.732, 8.163], [6.65, 1.06, 12.435], [0.881, 2.665, 6.031], [4.234, 6.1, 6.108], [9.122, 8.934, 9.864], [7.578, 4.718, 12.528], [3.76, 8.904, 10.866], [2.143, 5.304, 9.87], [3.01, 3.944, 6.638], [10.464, 6.344, 6.787], [6.355, 4.455, 5.424], [4.367, 0.51, 7.201], [8.404, 2.042, 14.624], [0.502, 0.02, 8.264], [6.284, 6.362, 9.262], [2.219, 2.569, 6.95], [7.271, 3.165, 5.838], [0.572, 1.464, 8.836], [5.612, 7.848, 9.391], [9.401, 7.14, 5.781], [5.075, 1.674, 8.104], [2.694, 2.497, 16.812], [9.184, 10.053, 22.378], [2.882, 4.294, 14.554], [0.283, 7.197, 19.198], [5.684, 8.589, 20.985], [8.41, 8.528, 17.514], [2.184, 0.812, 20.798], [2.185, 3.337, 20.986], [7.435, 0.846, 22.754], [3.982, 0.013, 15.376], [6.032, 0.024, 15.113], [9.056, 6.559, 16.968], [7.433, 7.47, 21.274], [3.932, 6.097, 22.746], [5.701, 2.474, 16.978], [4.16, 3.598, 15.877], [2.184, 10.054, 22.379], [3.935, 8.905, 22.806], [9.182, 0.806, 20.795], [5.564, 1.16, 18.415], [7.424, 2.22, 19.168], [2.105, 8.081, 17.54], [0.574, 1.861, 19.085], [7.81, 7.507, 19.128], [9.251, 5.754, 18.764], [3.934, 0.847, 22.75], [2.184, 8.587, 20.987], [10.281, 9.237, 16.967], [5.685, 6.063, 20.793], [2.071, 6.38, 18.588], [3.934, 2.222, 21.279], [9.184, 3.332, 20.99], [5.684, 4.806, 22.375], [7.431, 3.656, 22.805], [3.933, 7.473, 21.276], [1.28, 5.341, 15.034], [7.433, 8.904, 22.801], [6.492, 1.734, 14.29], [3.869, 1.924, 19.181], [0.435, 3.654, 22.805], [2.163, 5.172, 16.962], [5.685, 10.055, 22.378], [9.186, 8.584, 20.987], [0.431, 6.095, 22.755], [9.076, 1.284, 18.619], [4.476, 10.374, 17.383], [9.188, 6.056, 20.794], [2.023, 3.307, 18.437], [2.178, 6.061, 20.796], [3.935, 3.656, 22.804], [3.553, 4.527, 18.998], [7.094, 5.971, 16.226], [0.434, 7.467, 21.28], [7.253, 5.067, 18.383], [5.217, 5.519, 18.82], [2.042, 8.174, 12.791], [0.435, 8.903, 22.806], [7.434, 6.098, 22.746], [4.126, 1.83, 14.685], [2.184, 4.805, 22.378], [7.433, 2.219, 21.28], [0.929, 7.317, 15.345], [4.009, 7.108, 19.13], [0.434, 2.218, 21.279], [5.684, 3.339, 20.984], [8.066, 4.305, 15.854], [8.064, 8.327, 12.23], [2.076, 9.854, 15.744], [5.687, 0.813, 20.797], [9.184, 4.804, 22.378], [0.432, 0.844, 22.75], [0.786, 2.124, 12.866], [0.478, 4.647, 18.776], [2.104, 2.508, 14.066], [7.317, 3.365, 17.512], [0.699, 4.67, 10.053], [7.78, 10.372, 18.098], [0.743, 3.818, 11.892], [9.165, 10.276, 8.329], [2.302, 10.344, 18.55], [5.189, 5.334, 16.781], [9.719, 4.051, 9.333], [5.85, 3.679, 14.456], [6.366, 8.587, 13.734], [8.497, 6.287, 12.062]]}, "structure_after_r2SCAN": {"cell_angstrom": [10.5, 10.5, 28.0], "elements": "O Si O O O O O O O O O O O Si Si Si O O Si Si O O O O Si Si O Si Si O Si O Si O O O O Si O Si Si O O O Si O O O O O Si O O O O O O O Si O Si O Si O O Si Si Si Si O O O O Hf O O O Hf O O O Hf O O Hf O O Hf Hf O O Hf O O O O Hf O O O O Hf Hf O Hf O Hf Hf O Hf O O O Hf O O Hf O O Hf O O O Hf Hf O Hf O O O O Hf Hf O O Hf O O O O O Hf O O O Li Li O O Li Li Sr O Li O Sr Li", "tags": "1001100011101111001100100000111001101100011111010110100111100001110011001211212221112211222111111221212222212112122211212211211122122112211122211111111111111", "positions_angstrom": [[4.008, 9.658, 13.476], [8.002, 7.991, 6.08], [7.133, 3.147, 7.451], [7.918, 6.536, 9.527], [0.984, 5.697, 13.005], [8.863, 3.274, 5.543], [6.727, 7.056, 5.693], [1.797, 2.548, 8.53], [10.033, 10.219, 12.04], [4.841, 4.99, 12.523], [2.174, 6.66, 10.773], [3.029, 1.208, 6.616], [10.295, 7.51, 11.582], [2.973, 9.397, 12.242], [9.083, 3.186, 15.589], [6.234, 4.938, 13.396], [7.755, 9.486, 5.418], [6.931, 1.698, 5.194], [4.712, 4.29, 11.078], [1.127, 8.651, 16.297], [6.109, 5.636, 7.826], [7.339, 0.576, 7.554], [9.194, 2.469, 17.066], [2.779, 5.827, 8.432], [5.842, 5.8, 6.239], [6.678, 1.872, 8.321], [9.803, 2.257, 7.999], [6.895, 0.259, 5.996], [4.752, 9.257, 9.654], [6.353, 6.265, 14.346], [1.259, 6.974, 12.057], [10.271, 7.116, 8.211], [10.006, 3.238, 6.68], [2.099, 0.193, 11.841], [5.089, 2.696, 11.089], [5.298, 10.439, 5.998], [5.704, 5.226, 10.195], [6.086, 1.422, 10.966], [10.113, 4.796, 7.126], [2.876, 5.554, 6.832], [8.895, 7.682, 8.869], [7.184, 1.945, 9.839], [-0.019, 3.874, 15.182], [5.611, 10.514, 10.271], [9.352, 8.852, 11.516], [0.261, 1.647, 10.428], [8.03, 8.326, 7.664], [3.215, 4.293, 10.523], [1.516, 6.285, 6.247], [7.018, 8.07, 16.218], [0.639, 0.946, 11.874], [4.183, 9.732, 8.163], [6.625, 1.106, 12.437], [0.881, 2.665, 6.031], [4.234, 6.1, 6.108], [9.098, 8.945, 9.858], [7.541, 4.754, 12.543], [3.729, 8.945, 10.859], [2.124, 5.318, 9.866], [3.01, 3.944, 6.638], [10.464, 6.344, 6.787], [6.355, 4.455, 5.424], [4.367, 0.51, 7.201], [8.345, 2.098, 14.651], [0.524, 0.021, 8.3], [6.276, 6.375, 9.258], [2.219, 2.569, 6.95], [7.271, 3.165, 5.838], [0.568, 1.473, 8.851], [5.607, 7.863, 9.403], [9.401, 7.14, 5.781], [5.075, 1.674, 8.104], [2.648, 2.559, 16.827], [9.141, 10.091, 22.392], [2.845, 4.353, 14.563], [0.234, 7.249, 19.209], [5.64, 8.628, 20.999], [8.376, 8.588, 17.518], [2.141, 0.85, 20.812], [2.141, 3.376, 21.001], [7.391, 0.884, 22.768], [3.96, 0.069, 15.378], [5.996, 0.082, 15.104], [9.013, 6.616, 16.984], [7.39, 7.509, 21.289], [3.889, 6.135, 22.76], [5.658, 2.534, 16.999], [4.11, 3.67, 15.905], [2.141, 10.093, 22.394], [3.892, 8.943, 22.82], [9.139, 0.845, 20.81], [5.528, 1.21, 18.429], [7.383, 2.265, 19.183], [2.06, 8.13, 17.549], [0.528, 1.896, 19.104], [7.778, 7.57, 19.137], [9.205, 5.805, 18.777], [3.891, 0.885, 22.764], [2.141, 8.626, 21.002], [10.251, 9.3, 16.976], [5.641, 6.102, 20.807], [2.026, 6.427, 18.594], [3.89, 2.26, 21.293], [9.14, 3.371, 21.004], [5.641, 4.844, 22.389], [7.388, 3.695, 22.819], [3.889, 7.511, 21.291], [1.24, 5.393, 15.036], [7.39, 8.943, 22.816], [6.438, 1.795, 14.284], [3.831, 1.962, 19.195], [0.392, 3.692, 22.819], [2.099, 5.226, 16.967], [5.642, 10.094, 22.392], [9.142, 8.622, 21.001], [0.388, 6.133, 22.769], [9.027, 1.325, 18.628], [4.445, 10.438, 17.381], [9.144, 6.094, 20.808], [1.965, 3.346, 18.456], [2.135, 6.099, 20.81], [3.891, 3.694, 22.819], [3.505, 4.572, 18.998], [7.049, 6.032, 16.246], [0.39, 7.506, 21.294], [7.206, 5.129, 18.4], [5.166, 5.568, 18.833], [2.028, 8.199, 12.775], [0.391, 8.942, 22.82], [7.39, 6.136, 22.76], [4.091, 1.891, 14.71], [2.14, 4.843, 22.392], [7.39, 2.258, 21.294], [0.894, 7.379, 15.34], [3.964, 7.148, 19.145], [0.391, 2.257, 21.293], [5.64, 3.377, 20.998], [8.01, 4.36, 15.872], [8.03, 8.347, 12.222], [2.053, 9.896, 15.746], [5.643, 0.851, 20.812], [9.141, 4.842, 22.393], [0.388, 0.882, 22.764], [0.727, 2.155, 12.887], [0.431, 4.699, 18.793], [2.071, 2.56, 14.07], [7.274, 3.421, 17.54], [0.679, 4.681, 10.032], [7.727, 10.424, 18.099], [0.696, 3.848, 11.898], [9.183, 10.281, 8.319], [2.28, 10.393, 18.558], [5.136, 5.406, 16.793], [9.696, 4.05, 9.322], [5.8, 3.737, 14.474], [6.346, 8.632, 13.755], [8.461, 6.315, 12.063]]}, "run_times": ["melt and quench of 2 cells with the learned potential PET-MAD, 64 runs (157 atoms): 3,216 to 5,076 s each on 4 vCPUs (AMD EPYC).", "r²SCAN relaxation, 128 runs (157 atoms): 80 to 782 s each on 16 vCPUs (AMD EPYC, Intel Xeon).", "HSE06 single point, 4 runs (157 atoms): 375 to 654 s each on 16 vCPUs (AMD EPYC)."]}